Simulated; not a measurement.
{"formula": "Cu4Au3", "space_group": "I4/mmm", "property": "Bader charges", "method": {"name": "r²SCAN, with Bader's analysis of the density", "program": "our DFT code", "known_error": "In our tests on over 100 crystals, our DFT code's and VASP's mean charges of an element differed by 0.01 e in the median, and by about 0.3 e at most, in perchlorates, where our DFT code's match a calculation with all the electrons."}, "notes": ["Sites are numbered by element in the order of the structure's list, and are given only where an element's atoms differ by 0.05 e or more.", "A Bader charge is not an oxidation state: in a salt it's usually smaller, and in an alloy it also counts how the atoms share the space.", "Our own script averages the atoms' charges, and gives any maximum of the density on a bond between two like atoms of a non-metal or metalloid to those atoms.", "Electrons between the atoms, as in an electride, count as an atom's unless the density has a maximum there.", "The values leave out spin–orbit coupling."], "structure": {"cell": {"a": 3.052, "c": 21.214}, "sites": [["Cu", "4e", 0, 0, 0.1315], ["Cu", "4e", 0, 0, 0.4271], ["Au", "2a", 0, 0, 0], ["Au", "4e", 0, 0, 0.296]], "relaxed_in": "r²SCAN", "starting_structure": "a calculated one from the Alexandria database"}, "values": {"mean_charges_e": {"Cu": 0.23, "Au": -0.31}, "charges_of_unlike_sites_e": {"Au1": -0.44, "Au2": -0.24}, "mean_basin_volumes_Å3": {"Cu": 11.2, "Au": 18.1}}, "ground_state": {"method": "r²SCAN", "program": "our DFT code", "energy_above_hull_meV_per_atom": 31, "magnetic_order": "none"}, "notes_on_the_results": {"notes": ["The remaining notes are on the crystal's structure and ground state.", "Another structure of this formula, one from Alexandria in space group Immm, lies 26 meV per atom below the crystal."]}, "run_times": {"this_property": ["Our DFT code, r²SCAN single point with Bader charges (7 atoms, 1,024 k-points): 17 s on 4 vCPUs (AMD EPYC)."]}}